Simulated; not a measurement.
{"formula": "Mn3Pt12In", "space_group": "P4/mmm", "property": "relaxed structure and formation energy", "method": {"name": "r²SCAN", "program": "our DFT code", "known_error": "On magnetic metals in our tests, it missed measured formation enthalpies by 0.08 eV per atom and volumes by 2% on average. Its competing phases and elements may have used any of our builds. Put on one zero, their energies agreed within 0.13 meV per atom in nine of ten, but about one magnetic run in fifty ended in another state."}, "notes": ["A learned potential took the relaxation's first steps, and DFT finished it. No distortion of lower symmetry was looked for, except any that an order of spins or orbitals brings, so the crystal may be unstable against one.", "The values with spin–orbit coupling rest on a further run, with no atom moved and the spins started along c. All the others leave it out. In our tests on six compounds, our DFT code and VASP differed by 0.01 eV per atom on average in the coupling's effect on the formation energy.", "The hull is built from a list of measured and predicted phases of these elements, in the same method. Most of those were relaxed by a learned potential and then loosely by DFT, which in a few left the potential's cell as it was.", "In our tests the cohesive energies of 22 transition metals missed by 0.4 eV per atom on average, and a compound carries its elements' errors in proportion.", "The states at the Fermi level are averaged over about 0.1 eV.", "A label such as Mn1 counts that element's sites, in the structure's order.", "The formation energy is relative to antiferromagnetic δ-Mn (lower in r²SCAN than its usual form), fcc Pt and tetragonal In.", "Our list of phases has no other structure of this formula, so none was compared.", "r²SCAN can give a metal moments that are too large, or that the real one lacks, and can choose the wrong order."], "values": {"formation_energy_eV_per_atom": -0.492, "energy_above_hull_meV_per_atom": 3, "cohesive_energy_eV_per_atom": 5.51, "band_gap_eV": 0.0, "states_at_fermi_level_per_eV_per_atom": 0.75, "unenhanced_sommerfeld_coefficient_mJ_per_K2_per_mol_of_atoms": 1.76, "density_g_per_cm3": 17.83, "volume_Å3_per_atom": 15.25, "magnetic_order": "ferromagnetic", "kind_of_order_is_decided_in_this_method": true, "net_moment_μB_per_formula_unit": 13.86, "formation_energy_with_spin_orbit_eV_per_atom": -0.466, "band_gap_with_spin_orbit_eV": 0.0, "states_at_fermi_level_with_spin_orbit_per_eV_per_atom": 0.76, "dimensions_of_bonding": 3, "is_polar": false, "nearest_neighbours_Å": {"Mn–Pt": 2.75, "Pt–Pt": 2.76, "Pt–In": 2.78}, "neighbours": {"Mn1 and Mn2": "12 Pt at 2.75 to 2.78 Å [cuboctahedron]", "Pt1, Pt3 and Pt4": "8 Pt at 2.76 to 2.78 Å and 4 Mn at 2.76 to 2.78 Å [cuboctahedron]", "Pt2": "4 In at 2.78 Å and 8 Pt at 2.85 Å [cuboctahedron]", "Pt5": "2 Mn at 2.75 Å, 8 Pt (2 at 2.76, 4 at 2.78 and 2 at 2.85 Å) and 2 In at 2.85 Å [cuboctahedron]", "In": "12 Pt (4 at 2.78 and 8 at 2.85 Å) [cuboctahedron]"}, "shortest_distances_of_other_pairs_Å": {"Mn–Mn": 3.88, "In–In": 3.94, "Mn–In": 3.99}, "lowest_mixture_of_other_formulas": [{"formula": "MnPt3", "space_group": "Pm-3m", "share_of_atoms": 0.75, "formation_energy_eV_per_atom": -0.515, "structure_is_from": "the Materials Project"}, {"formula": "Pt3In", "space_group": "Pm-3m", "share_of_atoms": 0.25, "formation_energy_eV_per_atom": -0.433, "structure_is_from": "the Materials Project"}], "energy_above_that_mixture_meV_per_atom": 3}, "structure": {"cell": {"a": 3.936, "c": 15.751}, "sites": [["Mn", "1a", 0, 0, 0], ["Mn", "2g", 0, 0, 0.2467], ["Pt", "1c", 0.5, 0.5, 0], ["Pt", "1d", 0.5, 0.5, 0.5], ["Pt", "2h", 0.5, 0.5, 0.2463], ["Pt", "4i", 0, 0.5, 0.1231], ["Pt", "4i", 0, 0.5, 0.3687], ["In", "1b", 0, 0, 0.5]], "relaxed_in": "r²SCAN", "before_relaxation": {"source": "a calculated one from the Alexandria database", "space_group": "P4/mmm", "cell": {"a": 3.96, "c": 15.841}, "sites": [["Mn", "1a", 0, 0, 0], ["Mn", "2g", 0, 0, 0.2466], ["Pt", "1c", 0.5, 0.5, 0], ["Pt", "1d", 0.5, 0.5, 0.5], ["Pt", "2h", 0.5, 0.5, 0.2458], ["Pt", "4i", 0, 0.5, 0.1229], ["Pt", "4i", 0, 0.5, 0.3677], ["In", "1b", 0, 0, 0.5]]}}, "notes_on_the_results": {"notes": ["The relaxed crystal is itself among the listed phases, one from Alexandria."]}, "run_times": {"relaxation_and_ground_state": ["The learned potential PET-OMat, first guess at the structure, which DFT may not use (16 atoms): 8 s on 4 vCPUs (Intel Xeon).", "Our DFT code, r²SCAN single point, 9 runs (spin-polarised): from 20 s (16 atoms, 243 k-points, light settings) to 3.8 min (16 atoms, 1,152 k-points) on 4 vCPUs, summing to 9.7 min.", "Our DFT code, r²SCAN single point, 9 runs (spin-polarised): from 9 s (16 atoms, 243 k-points, light settings) to 2.2 min (32 atoms, 576 k-points) on 16 vCPUs, summing to 7.6 min.", "Our DFT code, r²SCAN single point, 3 runs (spin-polarised): from 3 s (32 atoms, 100 k-points, light settings) to 6 s (64 atoms, 64 k-points, light settings) on one H100 GPU, summing to 14 s.", "Our DFT code, r²SCAN relaxation (16 atoms, 196 k-points, spin-polarised, 5 steps): 17 s on 16 vCPUs (AMD EPYC).", "Our DFT code, r²SCAN single point with band energies (16 atoms, 1,152 k-points, bands at 111 k-points, spin-polarised): 43 s on 16 vCPUs (AMD EPYC).", "Our DFT code, r²SCAN single point with density of states (16 atoms, 98 k-points, 784-point k-mesh for the density of states, spin-polarised): 66 s on 4 vCPUs (Intel Xeon 6975P-C).", "Our DFT code, r²SCAN+SOC single point with density of states (16 atoms, 98 k-points, 784-point k-mesh for the density of states): 4.5 min on 16 vCPUs (AMD EPYC).", "Together these used 4.2 vCPU-hours and 14 s of an H100."]}}